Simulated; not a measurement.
{"formula": "CaZn2", "space_group": "Imma", "property": "Raman spectrum", "method": {"name": "harmonic modes at Γ, from force constants by perturbation theory in r²SCAN", "program": "Our DFT code, with our own scripts for the modes and their symmetries", "known_error": "In our tests on 8 metals, half of 23 measured Raman lines were met within 2.1%, but three were 13 to 15% off."}, "notes": ["The lines' areas aren't calculated.", "The k-points can move a metal's low modes far: in our tests a denser mesh raised one by half in one metal, and made a large imaginary one real in another."], "caution": "Some of these results are doubtful; see the notes after them.", "structure": {"cell": {"a": 4.536, "b": 7.329, "c": 7.44}, "sites": [["Ca", "4e", 0, 0.25, 0.0516], ["Zn", "8h", 0, 0.0636, 0.6636]], "relaxed_in": "r²SCAN", "starting_structure": "a calculated one from the Materials Project"}, "values": {"lines_allowed_by_symmetry": 9, "strongest_line_cm-1": null, "strongest_line_percent_of_area": null, "strongest_line_efficiency_1e-9_per_cm_per_sr": null, "total_efficiency_1e-9_per_cm_per_sr": null, "lines": [{"frequency_cm-1": 89, "symmetry": "Ag", "kinetic_energy_and_motion": "Zn 81%, Ca 19%"}, {"frequency_cm-1": 100, "symmetry": "B1g", "kinetic_energy_and_motion": "Zn 100%"}, {"frequency_cm-1": 107, "symmetry": "B3g", "kinetic_energy_and_motion": "Zn 100%"}, {"frequency_cm-1": 115, "symmetry": "B3g", "kinetic_energy_and_motion": "Zn 79%, Ca 21%"}, {"frequency_cm-1": 143, "symmetry": "B2g", "kinetic_energy_and_motion": "Zn 54%, Ca 46%"}, {"frequency_cm-1": 156, "symmetry": "Ag", "kinetic_energy_and_motion": "Zn 99%"}, {"frequency_cm-1": 188, "symmetry": "B2g", "kinetic_energy_and_motion": "Ca 54%, Zn 46%"}, {"frequency_cm-1": 191, "symmetry": "Ag", "kinetic_energy_and_motion": "Ca 80%, Zn 20%"}, {"frequency_cm-1": 198, "symmetry": "B3g", "kinetic_energy_and_motion": "Ca 79%, Zn 21%"}], "optical_modes_by_where_symmetry_allows_them": {"Raman": "3Ag + B1g + 2B2g + 3B3g", "infrared": "2B1u + 2B2u + B3u", "neither Raman nor infrared": "Au"}}, "ground_state": {"method": "r²SCAN", "program": "our DFT code", "energy_above_hull_meV_per_atom": 0, "magnetic_order": "none"}, "notes_on_the_results": {"notes": ["In r²SCAN the crystal has no gap, so any laser would be in resonance.", "A separate calculation of its harmonic spectrum, by frozen waves, found no imaginary mode at its own wavevectors.", "The remaining notes are on the crystal's structure and ground state.", "Only estimates put some other structures of this formula higher, so one may still be lower. They rest on stored DFT results in ABINIT's r²SCAN, shifted by a fit to the scale of our DFT code's r²SCAN. Only the shift depends on structures that a learned potential relaxed."]}, "run_times": {"this_property": ["Our DFT code, r²SCAN DFPT Γ-point phonons with their ground state (6 atoms, 768 k-points): 4.7 min on 16 vCPUs (AMD EPYC)."]}}